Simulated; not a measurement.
{"formula": "Sr3ScAs3", "space_group": "Pnma", "property": "band gap under pressure", "method": {"name": "r²SCAN+rVV10, from cells of slightly less and more volume with the shape and atoms relaxed, at 0 K", "program": "dft", "known_error": "In our tests of r²SCAN on nine mostly stiff crystals without moments, the gap's dE/d ln V was on average 1.0 eV from the measured one and its dE/dP 7 meV per GPa, though a soft crystal's error per GPa can be many times that."}, "notes": ["The remaining notes are on the crystal's structure and ground state.", "The gap in r²SCAN+rVV10 is typically 20 to 30% too narrow, by our tests."], "caution": "Some of these results are doubtful; see the notes after them.", "structure": {"cell": {"a": 12.827, "b": 4.489, "c": 14.332}, "sites": [["Sr", "4c", 0.0724, 0.25, 0.1], ["Sr", "4c", 0.2698, 0.25, 0.2905], ["Sr", "4c", 0.3496, 0.25, -0.0012], ["Sc", "4c", 0.0502, 0.25, 0.7033], ["As", "4c", 0.0408, 0.25, 0.3555], ["As", "4c", 0.0993, 0.25, 0.8828], ["As", "4c", 0.24, 0.25, 0.6301]], "relaxed_in": "r²SCAN+rVV10", "starting_structure": "a guess, made by putting other elements into another crystal's structure, and relaxing or resizing it with learned potentials"}, "values": {"gap_slope_with_pressure_meV_per_GPa": -13.5, "gap_slope_with_log_volume_eV": 0.58, "least_direct_gap_slope_with_log_volume_eV": 1.1, "hydrostatic_bulk_modulus_GPa": 42.8}, "ground_state": {"method": "r²SCAN+rVV10", "program": "dft", "energy_above_hull_meV_per_atom": 0, "band_gap_eV": 1.5, "magnetic_order": "none"}, "notes_on_the_results": {"notes": ["With 2% less and more volume (steps of 0.02 in ln V), and the shape and atoms relaxed, the pressure changes by +0.90 and −0.81 GPa, which is a bulk modulus of 42.8 GPa. Each 1% of volume changes a by 0.43%, b by 0.19% and c by 0.37%.", "The r²SCAN+rVV10 gap changes by −13 meV when squeezed and by +11 meV when stretched, so dE/d ln V is 0.58 eV and dE/dP is −13.5 meV per GPa.", "The least direct gap changes by −23 meV when squeezed and by +21 meV when stretched, so its dE/d ln V is 1.10 eV and its dE/dP is −25.6 meV per GPa.", "A slope of under 1 eV in the volume is within the method's error, so even its sign is unsure."]}, "run_times": {"this_property": ["r²SCAN+rVV10 relaxation in a fixed cell, 6 runs (28 atoms, 60 k-points): from 27 s to 56 s (both of those: 4 steps) on 16 vCPUs, summing to 4.9 min.", "r²SCAN+rVV10 single point with band energies, 3 runs (28 atoms, 12 k-points, bands at 25 k-points): 12 to 34 s each on 16 vCPUs, summing to 70 s.", "Together these used 97 vCPU-minutes."]}}